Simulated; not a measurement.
{"formula": "TlBa2MnCl8", "space_group": "P-1", "property": "band gap", "method": {"name": "HSE06, without phonons or spin–orbit coupling, but for the values that name the coupling", "program": "dft", "known_error": "In our tests on 44 magnetic insulators of 3d metals, HSE06 missed the measured gap, mostly an edge of absorption, by 0.7 eV on average, and was usually too wide."}, "notes": ["The least direct gap is taken within one spin.", "HSE06's band edges were sought on its k-mesh, at points where the ground state's bands lie at or near their edges, and where its own levels pointed to a narrower gap. So a place that symmetry doesn't fix is usually taken from those bands, and is only rough.", "That is with the moments along c, and is only an estimate, since a magnet's band edges may be other states in the two methods.", "Coordinates of k are in the reciprocal axes of the conventional cell.", "The remaining notes are on the crystal's structure and ground state.", "r²SCAN+U+rVV10 can choose the wrong magnetic order, or give one to a crystal that really has none."], "caution": "The crystal's structure or ground state is in some doubt; see the notes after the results.", "structure": {"cell": {"a": 6.828, "b": 5.867, "c": 8.72, "alpha": 73.76, "beta": 88.78, "gamma": 84.62}, "sites": [["Tl", "1a", 0, 0, 0], ["Ba", "2i", 0.479, 0.3255, 0.2868], ["Mn", "1b", 0, 0, 0.5], ["Cl", "2i", -0.0101, 0.3202, 0.2732], ["Cl", "2i", 0.2913, 0.7934, 0.3719], ["Cl", "2i", 0.2286, 0.1625, 0.6169], ["Cl", "2i", 0.6345, 0.7227, 0.0303]], "relaxed_in": "r²SCAN+U+rVV10 (U = 1.7 eV on Mn)", "starting_structure": "a calculated one from the Alexandria database"}, "values": {"band_gap_eV": 1.82, "gap_type": "indirect, but nearly direct", "valence_top_at": "near k = (0.25, 0.25, 0)", "conduction_bottom_at": "near k = (0.27, 0.37, 0.38)", "least_direct_gap_eV": 1.84, "least_direct_gap_at": "near k = (0.22, 0.28, 0.24)", "band_gap_with_spin_orbit_eV": 1.82, "sizes_of_the_largest_moments_within_atomic_spheres_μB": {"Mn": 3.74}}, "ground_state": {"method": "r²SCAN+U+rVV10", "program": "dft", "energy_above_hull_meV_per_atom": 84, "band_gap_eV": 0.93, "band_gap_with_spin_orbit_eV": 0.93, "magnetic_order": "ferromagnetic", "kind_of_order_is_decided_in_this_method": false}, "notes_on_the_results": {"notes": ["At their nearest, the two edges' k-points lie 0.28 Å⁻¹ apart.", "Both edges belong to the majority spin.", "Spin–orbit coupling doesn't change the gap in r²SCAN+U+rVV10 on this structure, and so is taken not to change HSE06's.", "The remaining notes are on the crystal's structure and ground state.", "The crystal's relaxation moved far from the starting structure.", "The magnetic order is undecided, since the lowest states are too close to rank with confidence."]}, "run_times": {"this_property": ["HSE06 single point with band energies (12 atoms, 32 k-points, bands at 11 k-points, spin-polarised): 47 s on 16 vCPUs (Intel Xeon)."]}}